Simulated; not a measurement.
{"formula": "MoO(PO4)", "space_group": "P4/n", "property": "orbital make-up of the electronic states", "method": {"name": "r²SCAN+U+rVV10 (U = 2.7 eV on Mo), with Löwdin's projections of the states", "program": "our DFT code", "known_error": "In our tests on eleven compounds of Cr to Ni, VASP's U, which acts on other orbitals than our DFT code's, gave the d states 1 to 9 points more of the valence edge, in one made the lowest empty state another band's, and moved the d states' centre up by up to 0.4 eV and the anion's p down by up to 0.6 in the five where those were compared, while another choice of orbitals often changes a share by 10 to 60% of itself."}, "notes": ["Our DFT code projects the states on free atoms' orbitals, made orthogonal by Löwdin's method, and our own script averages over energy, so counts and shares are approximate.", "A shell's centre is the mean energy of the middle 80% of its filled states, over all its element's atoms, and its marks are the means around their 10% and 90% points. Its count includes its share of the bonds, so a formally empty shell has one too.", "What a shell has below the lowest energy that is counted, as in the 2s bands of N, O and F, is left out, so its count can be short.", "Energies are from the valence-band top, and states are counted down to −12 eV. A shell may have gaps between its marks, so its centre is a mean and needn't be a level. Weight in a distant band can pull a mark far out, and the centre too.", "The U lowers the filled states of the shell that it acts on and raises the empty ones, so these figures depend on its size.", "The shares of the highest filled and the lowest empty state are means over any states that are degenerate with them. Those within 0.3 eV can differ, since a flatter band nearby can outweigh that state.", "The rest of the states lies in shells that aren't named, such as most elements' outer s, or in no orbital, as between the atoms. Most metals' empty p shells aren't projected on, so their neighbours' counts and shares take in part of that weight.", "The remaining notes are on the crystal's structure and ground state.", "r²SCAN+U+rVV10 can choose the wrong magnetic order, or give one to a crystal that really has none.", "A U can give moments to a compound with one d electron that really has none, as it does the metal SrVO₃, and VO₂, whose ions really pair."], "caution": "The crystal's structure or ground state is in some doubt; see the notes after the results.", "values": {"filled_shells": {"Mo 4d": {"electrons_per_atom": 3.5, "centre_eV": -4.97, "lower_mark_eV": -8.1, "upper_mark_eV": -0.8}, "P 3p": {"electrons_per_atom": 1.0, "centre_eV": -6.61, "lower_mark_eV": -7.9, "upper_mark_eV": -3.3}, "O 2p": {"electrons_per_atom": 4.9, "centre_eV": -4.27, "lower_mark_eV": -7.7, "upper_mark_eV": -1.9}}, "shares_within_0.3_eV_of_the_valence_band_top_percent": {"O 2p": 47, "Mo 4d": 47, "P 3p": 2, "the rest": 4}, "shares_within_0.3_eV_of_the_conduction_band_bottom_percent": {"Mo 4d": 62, "O 2p": 32, "P 3p": 1, "the rest": 4}, "shares_of_the_highest_filled_state_percent": {"Mo 4d": 48, "O 2p": 46, "the rest": 7}, "shares_of_the_lowest_empty_state_percent": {"Mo 4d": 64, "O 2p": 29, "P 3p": 3, "the rest": 5}, "other_spins_edge_below_the_valence_band_top_eV": 1.59, "other_spins_edge_above_the_conduction_band_bottom_eV": 0.57, "top_and_bottom_have_opposite_spins": false}, "structure": {"origin_choice": 2, "cell": {"a": 6.181, "c": 4.16}, "sites": [["Mo", "2c", 0.25, 0.25, 0.3081], ["P", "2a", 0.25, 0.75, 0], ["O", "2c", 0.25, 0.25, 0.713], ["O", "8g", 0.0578, 0.6863, 0.7879]], "relaxed_in": "r²SCAN+U+rVV10 (U = 2.7 eV on Mo)", "starting_structure": "a calculated one from the Materials Project"}, "ground_state": {"method": "r²SCAN+U+rVV10", "program": "our DFT code", "energy_above_hull_meV_per_atom": 0, "magnetic_order": "ferromagnetic", "kind_of_order_is_decided_in_this_method": false}, "notes_on_the_results": {"notes": ["The remaining notes are on the crystal's structure and ground state.", "One compound that might be among its lowest competing phases, Mo₂O(PO₄)(P₂O₇) (from the Materials Project, space group Pbcm, with 68 atoms in its primitive cell), went uncalculated, so the energy above the hull may be too low.", "The magnetic order is undecided, since the lowest states are too close to rank with confidence.", "The gap depends on the order: in r²SCAN+U+rVV10 and on the same k-points, another state, with opposed spins and no net moment, has a gap that is 0.25 eV wider.", "The electrons with a U may settle in several states, and this is the lowest that a search found in this cell.", "The gap in r²SCAN+U+rVV10 may be too narrow, but a U on Mo or W can also open a gap in a crystal that is really a metal."]}, "run_times": {"this_property": ["Our DFT code, r²SCAN+U+rVV10 single point with density of states (14 atoms, 96 k-points, 1,053-point k-mesh for the density of states, spin-polarised): 15 s on 16 vCPUs (AMD EPYC)."]}}